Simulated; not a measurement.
{"formula": "C24H12Cl4O8S8", "space_group": "C2/m", "property": "effective masses", "method": {"name": "r²SCAN+rVV10 without spin–orbit coupling or phonons, as the bare bands' conductivity masses, averaged over each edge's carriers at 300 K", "program": "The DFT code and BoltzTraP2 26.3.1"}, "notes": ["A carrier's mass is the harmonic mean over directions.", "The distance to the next band is the least at one k-point, among the states within 0.1 eV of the edge.", "A density-of-states mass gives the effective density of states at 300 K, and can lie under the conductivity mass where a band isn't parabolic.", "Values are capped at 50 mₑ. A heavier mass is only rough, and the interpolation's noise can make it far too light.", "Coordinates of k are in the reciprocal axes of the conventional cell."], "caution": "Some of these results are doubtful; see the notes after them.", "structure": {"cell": {"a": 12.977, "b": 13.486, "c": 9.115, "beta": 118.06}, "sites": [["C", "4i", 0.033, 0, 0.1741], ["C", "4i", 0.3804, 0, 0.9235], ["C", "8j", 0.02, 0.0912, 0.094], ["C", "8j", 0.0612, 0.4091, 0.0392], ["C", "8j", 0.1338, 0.2661, 0.5219], ["C", "8j", 0.1526, 0.4484, 0.6042], ["C", "8j", 0.1498, 0.2666, 0.6789], ["H", "8j", 0.0811, 0.2675, 0.0925], ["H", "8j", 0.1192, 0.2013, 0.4441], ["H", "8j", 0.1532, 0.2015, 0.7503], ["O", "8j", 0.0396, 0.1737, 0.1651], ["O", "8j", 0.1245, 0.3248, 0.0784], ["S", "8j", 0.1339, 0.379, 0.4344], ["S", "8j", 0.1639, 0.3801, 0.7711], ["Cl", "4i", 0.0739, 0, 0.3847], ["Cl", "4i", 0.2292, 0, 0.822]], "relaxed_in": "r²SCAN+rVV10", "starting_structure": "a measured one from the Crystallography Open Database"}, "values": {"electron_mass_mₑ": 2.0, "electron_masses_by_direction_mₑ": {"at 6° from a": 1.4, "along b": 1.6, "at 6° from the normal to the ab plane": 7.1}, "electron_density_of_states_mass_mₑ": 1.9, "effective_density_of_conduction_states_at_300_K_per_cm3": 6.7e+19, "conduction_bottom_at": "Γ", "distance_to_the_next_conduction_band_eV": 0.64, "hole_mass_mₑ": 33, "hole_masses_by_direction_mₑ": {"along b": 23, "at 6° from the normal to the bc plane": 24, "at 6° from c": "over 50"}, "hole_density_of_states_mass_mₑ": 12, "effective_density_of_valence_states_at_300_K_per_cm3": 1.1e+21, "valence_top_at": "zone-boundary point k = (0, 1, 0)", "distance_to_the_next_valence_band_eV": 0.04}, "ground_state": {"method": "r²SCAN+rVV10", "program": "dft", "energy_above_hull_meV_per_atom": 311, "magnetic_order": "none"}, "notes_on_the_results": {"notes": ["Holes, whose edge lies at the zone-boundary point k = (0, 1, 0): 23.4 mₑ along b, 24.1 at 6° from the normal to the bc plane and 130 at 6° from c, with a harmonic mean of 32.7. Their density-of-states mass, with all bands and valleys, is 12.1 mₑ. At the edge's own wavevector, the next band lies 0.35 eV lower. Among the states within 0.1 eV of the edge, that vertical distance falls to about 0.04 eV.", "HSE06 puts the valence top at zone-boundary point k = (0, 0, 0.5), so the holes' masses may differ from these.", "The remaining notes are on the crystal's structure and ground state.", "In our tests on crystals of molecules, so narrow a gap in r²SCAN+rVV10 was typically 25 to 40% narrower than HSE06's, which may itself be too narrow."], "on_the_method": {"known_error": "We have no test on crystals of molecules or on bands as narrow as its holes', whose masses depend strongly on the functional, and whose real carriers often hop as small polarons."}}, "run_times": {"this_property": ["r²SCAN+rVV10 single point with band energies, 5 runs (56 atoms, 36 k-points): from 26 s (bands at 27 k-points) to 3.1 min (bands at 320 k-points) on 16 vCPUs, summing to 7.8 min.", "BoltzTraP2, band interpolation and Boltzmann transport (56 atoms, 4 bands, 299 irreducible k-points): 3 s on 4 vCPUs (AMD EPYC).", "Together these used 2.1 vCPU-hours."]}}